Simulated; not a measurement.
{"formula": "KLiBeF4", "space_group": "P6_3", "property": "spin–orbit splittings at the band edges", "method": {"name": "r²SCAN with spin–orbit coupling", "program": "dft", "known_error": "In our tests on 11 semiconductors with no atom heavier than tellurium, r²SCAN's split-off energies were typically 5% under the measured ones (in Carrier and Wei, arXiv:cond-mat/0403409), while its gaps are usually too narrow, and its spin splittings have had only one test against measurement (Sakano et al., arXiv:1205.3005)."}, "notes": ["The bands, and so the gap, were made self-consistent with spin–orbit coupling, with no atom moved.", "Coordinates of k are in the reciprocal axes of the conventional cell.", "The remaining notes are on the crystal's structure and ground state.", "The gap of a halide in r²SCAN is typically 25 to 35% too narrow, by our tests."], "structure": {"cell": {"a": 5.016, "c": 8.602}, "sites": [["K", "2a", 0, 0, 0], ["Li", "2b", "1/3", "2/3", 0.1949], ["Be", "2b", "1/3", "2/3", 0.8028], ["F", "2b", "1/3", "2/3", 0.9832], ["F", "6c", 0.0395, 0.6654, 0.7472]], "relaxed_in": "r²SCAN", "starting_structure": "a calculated one from the Materials Project"}, "values": {"r²SCAN_gap_without_the_coupling_eV": 7.81, "r²SCAN_gap_with_the_coupling_eV": 7.8, "valence_top_at": "near k = (0, 0, 0.38)", "conduction_bottom_at": "Γ", "valence_spin_splitting_meV": 21, "valence_spin_splitting_coefficient_α_eV_Å": 0.22, "conduction_spin_splitting_meV": 0, "conduction_spin_splitting_coefficient_α_eV_Å": "under 0.05"}, "ground_state": {"method": "r²SCAN", "program": "dft", "energy_above_hull_meV_per_atom": 0, "magnetic_order": "none"}, "notes_on_the_results": {"notes": ["Without the coupling, neither edge is a threefold level that lies clear of the other bands, so no split-off energy is given.", "Spins at the valence edge: the band's two branches lie 21 meV apart. The edge lies 0.091 Å⁻¹ from A, where time reversal makes them meet, and 10 meV higher than the band there. Near A they part by 2αk, with a linear coefficient α of 0.22 eV Å along [0 0 1] and next to nothing across it. The spins keep mostly to one axis, along [0 0 1]. Their component along it makes up 100% of their squared length, with each direction of k weighted by its splitting squared. By the same measure, Rashba's pattern makes up 0%.", "Spins at the conduction edge: the band's two branches lie within 1 meV of each other. Near Γ they have no splitting that is linear in k, or one with a coefficient under 0.05 eV Å."]}, "run_times": {"this_property": ["r²SCAN+SOC single point with band energies (14 atoms, 75 k-points, with a search for the band edges over many further k-points): 16 s on 16 vCPUs (AMD EPYC)."]}}